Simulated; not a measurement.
{"formula": "SrAgPaS4", "space_group": "Imma", "property": "spin–orbit splittings at the band edges", "method": {"name": "r²SCAN with spin–orbit coupling", "program": "dft", "known_error": "In our tests on 11 semiconductors with no atom heavier than tellurium, r²SCAN's split-off energies were typically 5% under the measured ones (in Carrier and Wei, arXiv:cond-mat/0403409), while its gaps are usually too narrow, and its spin splittings have had only one test against measurement (Sakano et al., arXiv:1205.3005)."}, "notes": ["The bands, and so the gap, were made self-consistent with spin–orbit coupling, with no atom moved.", "The crystal has an inversion, which with time reversal keeps every level twofold, so no band's spins are split.", "Coordinates of k are in the reciprocal axes of the conventional cell.", "The remaining notes are on the crystal's structure and ground state.", "Few compounds of Pa have been made, so a missing competing phase is likelier than usual.", "r²SCAN+rVV10 puts Cu's and Ag's filled d levels too high, so such a compound's gap is typically 0.6 to 1.1 eV too narrow, and can close.", "With spin–orbit coupling a gap in r²SCAN+rVV10 is usually too narrow, so it needn't be nearer the real one than the gap without."], "values": {"r²SCAN_gap_without_the_coupling_eV": 0.99, "r²SCAN_gap_with_the_coupling_eV": 0.74, "valence_top_at": "Γ", "conduction_bottom_at": "Γ", "valence_spin_splitting_meV": 0, "valence_spin_splitting_coefficient_α_eV_Å": 0, "conduction_spin_splitting_meV": 0, "conduction_spin_splitting_coefficient_α_eV_Å": 0}, "structure": {"cell": {"a": 8.576, "b": 9.131, "c": 8.717}, "sites": [["Ag", "4a", 0, 0, 0], ["Sr", "4e", 0, 0.25, 0.6685], ["Pa", "4c", 0.25, 0.25, 0.25], ["S", "8h", 0, 0.071, 0.2969], ["S", "8i", 0.195, 0.25, 0.9615]], "relaxed_in": "r²SCAN+rVV10", "starting_structure": "a calculated one from the Alexandria database"}, "ground_state": {"method": "r²SCAN+rVV10", "program": "dft", "energy_above_hull_meV_per_atom": 27, "magnetic_order": "none"}, "notes_on_the_results": {"notes": ["Without the coupling, the conduction edge at the zone-boundary point k = (0, 1, 0) has three levels within 133 meV. With it, the second pair of levels there lies 129 meV higher than the first, and the third 301 meV higher. The closest fit to one threefold level has a split-off energy of 215 meV, with the reverse of the coupling's sign in p orbitals. That doesn't count as a value, since they may be unrelated f levels of Pa.", "Without the coupling, the valence edge isn't a threefold level that lies clear of the other bands, so it gets no split-off energy."]}, "run_times": {"this_property": ["r²SCAN single point, 2 runs (14 atoms): 13 s (3×3×3 k-mesh) and 26 s (108 k-points) on 4 vCPUs (Intel Xeon).", "r²SCAN single point with band energies (14 atoms, 4×4×4 k-mesh, bands at 92 k-points): 9 s on 16 vCPUs (Intel Xeon).", "r²SCAN single point with band energies (14 atoms, 4×4×4 k-mesh, bands at 22 k-points): 23 s on 4 vCPUs (Intel Xeon).", "r²SCAN+SOC single point with band energies (14 atoms, 45 k-points, with a search for the band edges over many further k-points): 15 s on 16 vCPUs (AMD EPYC).", "Together these used 11 vCPU-minutes."]}}